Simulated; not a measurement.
{"material": "amorphous SiO₂/largely crystalline HfO₂ with an oxide layer of 75% Mg and 25% Ta", "family": "dipole layers between amorphous silica and largely crystalline hafnia", "design": {"dopant": "Mg", "codopant": "Ta", "share": 25}, "added_cations_1e14_per_cm2": {"Mg": 5.44, "Ta": 1.81}, "method": "Learned potentials made this structure. NEP89 quenched the two films, and PET-MAD relaxed them, and then, with every mass set to 25 u, melted the middle of the stack at 5000 K, held it at 3200 K for 4.5 ps, cooled it to 1400 K in 9 ps and then to 100 K, and relaxed it. r²SCAN at 500 eV (PAW, Γ point, dipole correction) then relaxed it for up to 12 steps, towards 0.12 eV/Å. Atoms tagged 0 stayed where the potentials put them, and those tagged 2 moved as one body. The undoped stacks' and crystalline oxides' values were calculated beforehand in the DFT code, with the same PAW files. A threshold shift is the vacuum step of a blank, which is the same stack with a layer of HfO₂, less this stack's.", "check_against_measurements": "This method missed its check: for six elements, differences between mean shifts were 0.32 V off, where 0.25 was allowed and predicting no change gives 0.44. That supports a large change's direction, and not its size. The other quantities are unchecked.", "limits": "There is no silicon channel, gate metal or fixed charge, and the layer was put at the interface by hand. The potentials have no explicit long-range electrostatics. PET-MAD's energies favour large dipoles more than r²SCAN's do, so it probably exaggerates differences between layers. The slab's free faces can set its gap. The melt's height is fixed by an assumed volume for each oxide, which the added thickness mostly repeats.", "note": "This is one small glass. Its step scatters from glass to glass by 0.6 to 1.2 V, depending on the layer, so only the mean of many is a prediction. A state's shares are as the DFT code divides it among the atoms, and another division would give other shares.", "zero_of_the_shifts": "The blank only adds HfO₂ to HfO₂, which should shift nothing, yet its vacuum step lies 0.26 ± 0.05 V from that of the stack with no layer, for an unknown cause. So the zero of these shifts is unsure by about that much, and those from the blank were mostly more negative than the measured ones.", "threshold_shift_of_all_cells_V": {"mean": -0.267, "standard_error": 0.081, "cells": 128, "mean_from_the_stack_with_no_layer": -0.003}, "r2SCAN": {"vacuum_step_hafnia_less_silica_eV": -0.894, "slab_gap_eV": 4.078, "highest_filled_state_shares": {"O": 0.95, "Si": 0.0, "Hf": 0.05, "Ta": 0.0, "Mg": 0.0}, "lowest_empty_state_shares": {"O": 0.45, "Si": 0.01, "Hf": 0.36, "Ta": 0.17, "Mg": 0.01}, "threshold_shift_V": -0.801, "largest_force_left_eV_per_angstrom": 0.093, "dopants": {"Mg": {"effective_coordination_number": 4.44, "oxygen_bond_angstrom": 2.086, "share_of_its_oxygens_on_Si": 0.4, "share_of_its_oxygens_on_Hf": 0.56}, "Ta": {"effective_coordination_number": 4.31, "oxygen_bond_angstrom": 1.884, "share_of_its_oxygens_on_Si": 0.22, "share_of_its_oxygens_on_Hf": 0.56}}, "Si_O_Si_bridges": 41, "oxygens_on_one_Si": 14, "O_O_bonds": 0}, "structure_from_the_learned_potentials": {"cell_angstrom": [10.5, 10.5, 29.0], "elements": "O O O O O Si Si O O O O O O O Si O O Si O O O Si Si Si Si O O Si O O O Si O Si O O O O O O O Si O O O Si O Si O O Si Si O O Si O Si O O Si Si O O O Si O Si O O Si O Si O O O O Hf Hf O Hf Hf O O O O O O O O Hf O O Hf Hf O Hf O Hf Hf O O O Hf O Hf Hf O Hf O Hf O O O O Hf O Hf Hf O Hf O Hf O Hf O O O O O O O O O O O O O O O Hf Hf Hf O O O O Ta O O Mg Mg O O O Mg O O Mg Mg O Ta O Mg", "tags": "0001000011000001111000010111010011111001001001101011111011010011100111102112122122111112222121222111112112221121221212221112111222121122212121121111111111111111111", "positions_angstrom": [[8.595, 2.858, 5.414], [7.49, 2.323, 7.725], [4.572, 2.184, 8.009], [8.031, 7.027, 13.147], [8.938, 7.068, 8.666], [7.246, 3.088, 6.316], [4.482, 1.883, 6.42], [7.182, 4.684, 6.598], [9.682, 1.846, 12.037], [4.928, 10.494, 9.612], [0.291, 10.341, 8.079], [3.583, 8.041, 5.963], [9.866, 8.601, 6.373], [5.073, 6.066, 6.527], [10.054, 2.414, 6.017], [7.651, 4.372, 12.787], [2.188, 6.365, 11.941], [4.903, 1.649, 9.538], [3.534, 2.11, 10.416], [5.875, 2.416, 5.736], [7.478, 7.368, 6.564], [3.532, 6.531, 6.567], [8.811, 2.454, 8.647], [4.74, 2.038, 13.623], [6.568, 6.095, 7.101], [8.58, 4.15, 9.169], [2.624, 10.179, 10.72], [2.97, 1.039, 11.544], [2.935, 6.519, 8.087], [3.542, 5.183, 10.111], [10.207, 0.818, 5.679], [3.209, 9.513, 6.55], [4.9, 5.995, 12.055], [0.116, 9.738, 14.591], [4.258, 4.77, 15.331], [1.711, 1.58, 12.362], [8.955, 1.194, 9.558], [2.65, 5.409, 5.753], [6.499, 6.269, 8.722], [6.028, 2.485, 10.343], [4.184, 0.282, 6.175], [2.167, 3.931, 6.294], [0.985, 5.722, 9.777], [8.343, 9.506, 8.192], [10.048, 2.59, 7.627], [8.053, 5.764, 9.287], [6.281, 1.711, 13.96], [9.527, 10.202, 9.089], [7.853, 6.073, 10.816], [0.786, 3.398, 5.591], [3.67, 6.523, 11.216], [0.549, 2.695, 12.495], [9.763, 9.758, 10.63], [3.869, 7.94, 10.399], [0.915, 5.462, 11.401], [2.064, 4.099, 7.928], [3.66, 9.421, 9.702], [4.157, 0.837, 12.641], [1.741, 9.798, 5.955], [8.4, 5.725, 12.28], [8.673, 8.107, 7.397], [3.147, 9.31, 8.153], [3.657, 7.513, 15.61], [7.906, 0.16, 12.54], [9.191, 1.284, 16.546], [3.262, 2.797, 5.889], [2.335, 5.307, 8.999], [7.634, 1.011, 17.006], [0.012, 9.996, 13.007], [9.422, 0.131, 12.015], [10.038, 8.323, 14.973], [0.245, 10.005, 6.489], [3.973, 2.694, 23.519], [5.134, 2.639, 19.778], [6.432, 6.33, 15.216], [1.531, 2.693, 23.579], [1.252, 2.721, 18.476], [2.68, 4.442, 23.154], [9.181, 7.942, 21.565], [1.118, 9.535, 18.404], [0.092, 6.192, 22.055], [9.221, 9.698, 23.515], [8.056, 6.192, 19.068], [2.135, 7.952, 19.178], [3.054, 9.712, 17.5], [2.078, 0.949, 19.112], [0.363, 3.399, 13.915], [9.221, 2.697, 23.517], [6.779, 2.695, 23.572], [2.679, 0.942, 23.153], [6.46, 0.945, 21.754], [10.453, 7.954, 17.868], [7.926, 4.444, 23.146], [5.069, 6.166, 16.616], [1.531, 9.691, 23.578], [0.094, 2.694, 22.049], [9.183, 0.951, 21.561], [10.393, 4.188, 15.718], [4.056, 0.912, 19.384], [4.89, 9.667, 19.885], [9.716, 0.428, 15.28], [3.491, 6.172, 18.055], [2.68, 7.941, 23.155], [3.677, 2.133, 14.876], [1.431, 6.028, 18.266], [5.342, 6.195, 22.045], [6.456, 4.445, 21.755], [7.927, 7.944, 23.147], [10.181, 0.892, 17.82], [6.364, 2.65, 18.022], [3.933, 0.945, 21.567], [5.452, 7.987, 17.686], [6.78, 6.195, 23.57], [3.973, 9.697, 23.524], [9.083, 7.852, 19.401], [3.931, 7.948, 21.568], [6.556, 9.687, 17.36], [7.93, 0.945, 23.144], [1.208, 0.944, 21.763], [0.095, 9.692, 22.048], [0.01, 6.167, 19.912], [9.062, 4.537, 19.462], [1.288, 2.614, 16.421], [5.342, 2.694, 22.046], [5.113, 6.204, 20.011], [9.025, 2.838, 16.197], [10.385, 2.711, 19.944], [1.206, 4.445, 21.768], [1.533, 6.192, 23.586], [3.976, 6.195, 23.522], [2.112, 4.375, 19.209], [6.781, 9.695, 23.573], [5.359, 0.842, 17.852], [5.036, 10.025, 15.284], [9.178, 4.45, 21.562], [3.929, 4.448, 21.565], [9.221, 6.194, 23.526], [5.805, 4.486, 17.636], [1.208, 7.939, 21.766], [8.298, 7.299, 15.042], [5.342, 9.695, 22.049], [4.171, 7.77, 19.348], [7.86, 9.35, 18.815], [6.458, 7.946, 21.756], [4.776, 3.471, 12.9], [10.377, 9.674, 19.94], [3.019, 3.495, 16.024], [10.375, 4.449, 17.924], [7.428, 9.068, 15.678], [4.146, 4.542, 19.4], [9.15, 1.019, 19.58], [9.247, 5.72, 15.638], [1.063, 3.841, 11.458], [10.044, 5.778, 12.156], [4.831, 3.959, 11.067], [3.55, 2.917, 17.688], [1.708, 9.849, 14.998], [6.795, 10.343, 14.215], [7.488, 2.341, 12.439], [7.933, 2.825, 19.152], [3.404, 9.298, 15.708], [1.733, 5.097, 16.311], [5.651, 5.149, 13.697]]}, "structure_after_r2SCAN": {"cell_angstrom": [10.5, 10.5, 29.0], "elements": "O O O O O Si Si O O O O O O O Si O O Si O O O Si Si Si Si O O Si O O O Si O Si O O O O O O O Si O O O Si O Si O O Si Si O O Si O Si O O Si Si O O O Si O Si O O Si O Si O O O O Hf Hf O Hf Hf O O O O O O O O Hf O O Hf Hf O Hf O Hf Hf O O O Hf O Hf Hf O Hf O Hf O O O O Hf O Hf Hf O Hf O Hf O Hf O O O O O O O O O O O O O O O Hf Hf Hf O O O O Ta O O Mg Mg O O O Mg O O Mg Mg O Ta O Mg", "tags": "0001000011000001111000010111010011111001001001101011111011010011100111102112122122111112222121222111112112221121221212221112111222121122212121121111111111111111111", "positions_angstrom": [[8.595, 2.858, 5.414], [7.49, 2.323, 7.725], [4.572, 2.184, 8.009], [8.116, 6.819, 13.209], [8.938, 7.068, 8.666], [7.246, 3.088, 6.316], [4.482, 1.883, 6.42], [7.182, 4.684, 6.598], [9.956, 1.718, 12.083], [5.004, 10.439, 9.548], [0.291, 10.341, 8.079], [3.583, 8.041, 5.963], [9.866, 8.601, 6.373], [5.073, 6.066, 6.527], [10.054, 2.414, 6.017], [7.844, 4.199, 12.777], [2.312, 6.32, 11.938], [4.97, 1.603, 9.495], [3.638, 2.023, 10.448], [5.875, 2.416, 5.736], [7.478, 7.368, 6.564], [3.532, 6.531, 6.567], [8.811, 2.454, 8.647], [4.983, 1.838, 13.634], [6.568, 6.095, 7.101], [8.596, 4.149, 9.145], [2.757, 10.082, 10.763], [3.174, 0.923, 11.58], [2.935, 6.519, 8.087], [3.582, 5.128, 10.07], [10.207, 0.818, 5.679], [3.209, 9.513, 6.55], [4.983, 5.83, 12.033], [0.44, 9.374, 14.516], [4.517, 4.434, 15.43], [1.988, 1.502, 12.473], [8.972, 1.194, 9.567], [2.65, 5.409, 5.753], [6.499, 6.269, 8.722], [6.1, 2.462, 10.229], [4.184, 0.282, 6.175], [2.167, 3.931, 6.294], [1.01, 5.671, 9.827], [8.343, 9.506, 8.192], [10.048, 2.59, 7.627], [8.063, 5.753, 9.286], [6.5, 1.5, 14.064], [9.527, 10.202, 9.089], [7.923, 6.0, 10.836], [0.786, 3.398, 5.591], [3.786, 6.436, 11.179], [0.802, 2.588, 12.559], [9.838, 9.726, 10.608], [4.005, 7.865, 10.366], [1.044, 5.389, 11.447], [2.064, 4.099, 7.928], [3.748, 9.356, 9.68], [4.428, 0.681, 12.59], [1.741, 9.798, 5.955], [8.519, 5.585, 12.268], [8.673, 8.107, 7.397], [3.147, 9.31, 8.153], [4.007, 7.133, 15.67], [8.188, 0.061, 12.694], [9.527, 0.872, 16.616], [3.262, 2.797, 5.889], [2.335, 5.307, 8.999], [7.953, 0.595, 17.044], [0.28, 9.817, 12.968], [9.661, 0.015, 12.059], [10.32, 7.946, 14.791], [0.245, 10.005, 6.489], [4.294, 2.235, 23.64], [5.448, 2.207, 19.882], [6.71, 5.987, 15.293], [1.852, 2.234, 23.701], [1.55, 2.265, 18.559], [3.001, 3.984, 23.275], [9.502, 7.484, 21.686], [1.454, 9.074, 18.508], [0.413, 5.733, 22.176], [9.542, 9.239, 23.637], [8.382, 5.75, 19.226], [2.488, 7.548, 19.29], [3.269, 9.3, 17.454], [2.419, 0.511, 19.202], [0.604, 3.245, 13.997], [9.542, 2.238, 23.639], [7.1, 2.236, 23.694], [3.0, 0.484, 23.274], [6.781, 0.486, 21.876], [10.792, 7.497, 17.968], [8.247, 3.986, 23.268], [5.395, 5.752, 16.718], [1.852, 9.232, 23.7], [0.415, 2.236, 22.171], [9.504, 0.492, 21.683], [10.643, 3.874, 15.854], [4.385, 0.477, 19.522], [5.195, 9.219, 20.005], [10.101, -0.007, 15.385], [3.819, 5.736, 18.171], [3.001, 7.483, 23.277], [3.908, 1.838, 14.872], [1.759, 5.593, 18.379], [5.663, 5.736, 22.166], [6.777, 3.986, 21.877], [8.248, 7.485, 23.269], [10.488, 0.519, 17.92], [6.673, 2.218, 18.105], [4.254, 0.486, 21.689], [5.775, 7.565, 17.805], [7.101, 5.736, 23.692], [4.294, 9.238, 23.646], [9.421, 7.401, 19.522], [4.252, 7.49, 21.69], [6.881, 9.26, 17.462], [8.25, 0.486, 23.266], [1.529, 0.485, 21.885], [0.416, 9.234, 22.17], [0.345, 5.724, 20.03], [9.38, 4.093, 19.592], [1.576, 2.264, 16.503], [5.663, 2.236, 22.168], [5.443, 5.736, 20.126], [9.351, 2.415, 16.214], [10.713, 2.262, 20.062], [1.527, 3.986, 21.889], [1.854, 5.733, 23.707], [4.297, 5.736, 23.643], [2.427, 3.91, 19.288], [7.102, 9.237, 23.694], [5.693, 0.383, 17.996], [5.346, 9.678, 15.364], [9.498, 3.992, 21.684], [4.25, 3.99, 21.687], [9.542, 5.735, 23.648], [6.155, 4.05, 17.687], [1.529, 7.48, 21.888], [8.573, 6.974, 15.087], [5.663, 9.237, 22.171], [4.518, 7.312, 19.474], [8.202, 8.881, 18.883], [6.779, 7.487, 21.878], [5.028, 3.282, 12.927], [10.708, 9.227, 20.048], [3.297, 3.132, 16.11], [10.665, 4.012, 18.038], [7.75, 8.715, 15.762], [4.451, 4.092, 19.528], [9.497, 0.592, 19.702], [9.492, 5.407, 15.791], [1.256, 3.774, 11.539], [10.155, 5.669, 12.172], [4.921, 3.844, 11.087], [3.894, 2.486, 17.724], [2.048, 9.411, 14.847], [7.073, 10.121, 14.355], [7.807, 2.19, 12.681], [8.241, 2.4, 19.234], [3.7, 8.909, 15.689], [2.002, 4.744, 16.43], [5.827, 4.982, 13.718]]}, "run_times": ["melt and quench of 2 cells with the learned potential PET-MAD, 64 runs (163 atoms): 2,509 to 5,820 s each on 4 vCPUs (AMD EPYC, Intel Xeon).", "r²SCAN relaxation, 128 runs (163 atoms): 96 to 949 s each on 16 vCPUs (AMD EPYC, Intel Xeon).", "HSE06 single point, 4 runs (163 atoms): 372 to 1,101 s each on 16 vCPUs (AMD EPYC, Intel Xeon)."]}